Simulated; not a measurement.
{"formula": "NdVO4", "space_group": "I4_1/amd", "property": "the gap and the moments in a hybrid functional", "method": {"name": "a hybrid functional, starting from the crystal as relaxed in r²SCAN", "program": "dft", "settings": {"hybrid": "PBE0"}, "run_in": "PBE0", "as_run": ["The DFT code calculated the crystal as relaxed in r²SCAN, with no atom moved, in PBE0, which has 25% exact exchange at every range, with the rest of exchange and correlation from PBE."], "in_general": "Bands and any moments are made self-consistent in the hybrid from the ground state's magnetic order, with atoms held and without spin–orbit coupling. The less a crystal screens, the more exact exchange it needs. In our tests against 125 nonmagnetic solids' measured gaps, HSE06 was mostly nearer where PBE0 gave under 5 eV, which averaged 0.5 too wide. PBE0 was nearer above. Beyond 6.5 eV both fell short. The DFT code gives the levels and the moments, and our own scripts find the band edges among them.", "caveats": ["The 4f electrons of Nd are held in the core, so these bands lack their levels, some of which may really lie inside a gap.", "Our PAW files hold the 4f electrons of Nd in the core, as those of a trivalent ion, so its 4f moments and levels are left out unless a method treats that shell by name."]}, "notes": ["The DFT code calculated the crystal as relaxed in r²SCAN, with no atom moved, in PBE0, which has 25% exact exchange at every range, with the rest of exchange and correlation from PBE.", "The 4f electrons of Nd are held in the core, so these bands lack their levels, some of which may really lie inside a gap."], "structure": {"origin_choice": 2, "cell": {"a": 7.362, "c": 6.437}, "sites": [["Nd", "4a", 0, 0.75, 0.125], ["V", "4b", 0, 0.25, 0.375], ["O", "16h", 0, 0.0708, 0.2062]], "relaxed_in": "r²SCAN", "starting_structure": "a measured one from the Crystallography Open Database"}, "values": {"band_gap_by_PBE0_in_eV": 5.29}, "notes_on_the_results": {"notes": ["Band gap (PBE0): 5.29 eV, direct, at Γ. r²SCAN's own gap is 3.38 eV, and direct."]}, "run_times": {"this_calculation": ["PBE0 single point with band energies (12 atoms, 3×3×3 k-mesh, bands at 5 k-points): 39 s on 16 vCPUs (AMD EPYC)."]}}